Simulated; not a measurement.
{"step": "Si2H6* → SiH3SiH2* + H*", "covered_by": "hfac*, 3 in the cell, or 1.7 a nm²", "abbreviations": {"hfac": "hexafluoroacetylacetonate, C5HO2F6"}, "face": "Rh(211)", "about": "Part of a network of reactions for the thermal atomic layer deposition of Rh on itself. The slab was cut from the crystal at rev-vdW-DF2's lattice (a = 3.811 Å), and is 8.4 Å thick, with its lowest 50% of atoms held. It has (111) terraces three atoms wide, between (100) steps. In rev-vdW-DF2's tests of this slab with Cl, CO and an adatom, a finer k-mesh than the energies' moved an energy of adsorption by up to 0.02 eV (1.3%), a wider cell (where the site was the same) by 0.006 eV (0.4%), and more held layers by 0.03 eV (1.7%), where the percentages are of those energies' mean size. The clean slab has no moment in rev-vdW-DF2, but r²SCAN+rVV10 has a magnetic state that is 2 meV an atom lower, which isn't used.", "method": "Plane-wave PAW DFT in our DFT code. rev-vdW-DF2 made the structures and vibrations, from starts that learned potentials proposed, and r²SCAN+rVV10, optB88-vdW and RPBE are single points on those structures. optB88-vdW is close kin to rev-vdW-DF2, so their agreement shows little. RPBE has no dispersion, so it binds large fragments too weakly, to the slab and to each other. A star marks what is adsorbed. Energies are electronic, with no zero-point energy unless they say so. PET-MAD ran with D3 dispersion. The slab is Rh120, with its lowest 60 atoms held, in a cell of 1.78 nm² by 27.5 Å, with a dipole correction. Its k-mesh is 2×2 shifted for structures and 2×2 shifted for energies, which are extrapolated from a Gaussian smearing of 0.2 eV. Each energy had a search for lower electronic states. rev-vdW-DF2's also tested for a magnet, and the other methods have spin only where it found one. In a bond or a structure the slab's atoms are marked (s) and the layer's (l), and z is from the slab's highest atom under the layer alone. Atoms count as bonded within 1.22 times the sum of their covalent radii plus 0.1 Å, and hollows of different stacking aren't told apart. Wavenumbers are with the slab held still, so by the reduced mass the stretch of a bond to one of its atoms is too low, by up to about half where that atom is much the lighter. The layer is held still too, so the stretch of a heavy atom's bond to one of its light atoms can be several times too low. The layer's copies are spectators, and whatever the equation names is added to them. Every structure has that same count, which stay whole on the slab but are arranged anew, and its energy is taken against the layer alone, as its own search arranged it, which needn't be the lowest way. What is added can squeeze the spectators into the rest of a small cell, which can cost more than on a wide face at this coverage. Only a metal atom that is added, bare or in a complex, may bond to spectators, and not if one of its ligands is their like. Any other bond to one counts as another species, and so as another step. Whether such a layer would form, or last at a process's temperature, isn't tested here. Each reactant and product is at its lowest found, in a cell of its own with the whole layer. But Si2H6* was sought by landing the free molecule, so a lower form may lie behind a barrier. A path may pass through such a form, and the values still count from the given one.", "the_layer_alone_in_rev-vdW-DF2": {"copies_by_their_bonds": {"C to 1 Rh (×2); O to 1 Rh (×2)": 3}}, "search": "The learned potential PET-MAD began 18 scans and 40 guesses with the bonds half made, tried tops in 64 further arrangements of the spectators, and refined the lowest. DFT tried 2 of its lowest paths, and a lower one may exist. Moves between sites, of the spectators too, are taken to be faster than the step.", "known_errors": ["Against 15 barriers of small molecules on Ru, Rh, Ir and NiAl, derived from measurements (three are those of functionals that match molecular beams, one of them RPBE), the mean absolute error was 0.41 eV (46% of the mean size) in rev-vdW-DF2, 0.50 (55%) in r²SCAN+rVV10, 0.35 (39%) in optB88-vdW and 0.16 (18%) in RPBE. On average rev-vdW-DF2 put the 7 from the gas 0.56 eV (77%) too low, the 5 splittings on the surface 0.29 eV (31%) too low and the 3 recombinations 0.28 eV (22%) too high. In rev-vdW-DF2, 29 differences between them of over 0.2 eV (0.87 on average) were 58% off, and 86% had the right sign. So rev-vdW-DF2 missed our pass mark (0.2 eV and 25%, with differences under 50% off and 85% right in sign). RPBE met it. Trends between faces are barely tested. No measured case had a halogen, a precursor or a large ligand, or was on Mo or a silicide.", "That check is of clean faces. Among spectators only two values were checked, water's binding among O on Ru and CO's barrier to burning among O on Rh (with 0.44 of a layer, against the measured 0.5), and the mean absolute error was 0.18 eV (20% of the mean size) in rev-vdW-DF2, 0.33 (37%) in r²SCAN+rVV10, 0.18 (21%) in optB88-vdW and 0.27 (30%) in RPBE. These are too few for a pass.", "A lower arrangement may exist. A fragment that is no step's reactant has seldom had such a start.", "Of 161 random states and tops on covered faces, a search twice as long from another seed found one lower by over 0.1 eV for 29 (18%), by 1.12 eV at most, and only a higher one for 25. It found one for 1 of the 2 that had none.", "In 14 random cases with no spin in the narrower cells, VASP's r²SCAN+rVV10 gave the saddles' heights over their two ends within 0.008 eV of this program's on average (1.0% of their mean size), and 0.04 eV at worst."], "outcome": "The top is a saddle that was converged on DFT's forces, with a negative curvature along its mode. DFT relaxations from its two sides gave the structures before and after it. Those could stop at 0.05 eV/Å, so either may be a shelf and no true minimum. The saddle's mode hardly changes the reacting Si–H distance, so it's mainly another motion, such as a turn, a slide or an approach to the slab.", "top_above_the_reactants_eV": {"covered": {"rev-vdW-DF2": 0.15, "r²SCAN+rVV10": 0.0, "optB88-vdW": 0.21, "RPBE": 0.87, "range": "0.87 eV, 283% of their mean size (0.21 eV without RPBE)"}}, "top_above_the_free_molecule_eV": {"covered": {"rev-vdW-DF2": -0.21, "r²SCAN+rVV10": -0.38, "optB88-vdW": -0.3, "RPBE": 1.09, "range": "1.47 eV, 297% of their mean size (0.17 eV without RPBE)", "signs": "differ, but only by RPBE's"}}, "top_above_the_products_eV": {"covered": {"rev-vdW-DF2": 3.18, "r²SCAN+rVV10": 3.58, "optB88-vdW": 2.87, "RPBE": 2.94, "range": "0.71 eV, 23% of their mean size (0.71 eV without RPBE)"}}, "reaction_energy_eV": {"covered": {"rev-vdW-DF2": -3.03, "r²SCAN+rVV10": -3.59, "optB88-vdW": -2.66, "RPBE": -2.08, "range": "1.51 eV, 53% of their mean size (0.93 eV without RPBE)", "signs": "agree"}}, "rates": {"about": "By transition-state theory, at kT/h over the highest in free energy of the top and the two sides, with no tunnelling, diffusion or count of equivalent paths. Where two fragments meet, a constant is per site, and is to be multiplied by both coverages. The adsorbate's atoms vibrate harmonically on a rigid slab, with imaginary modes and those under 50 cm⁻¹ raised to that, which understates the entropy of what is loosely bound. They leave out the layer's own vibrations and the entropy of its arrangements.", "°C": [200, 300, 400], "forward": {"rev-vdW-DF2_zero_point_change_to_the_top_eV": 0.0, "rev-vdW-DF2_prefactor_over_the_top_at_300_°C_per_s": "8.0e+10", "log10_rate_constant_per_s": {"rev-vdW-DF2": [9.4, 9.6, 9.8], "r²SCAN+rVV10": [10.9, 10.9, 10.9], "optB88-vdW": [8.7, 9.0, 9.3], "RPBE": [1.7, 3.3, 4.4], "range": [9.2, 7.6, 6.5], "range_without_RPBE": [2.2, 1.9, 1.6]}}, "backward": {"rev-vdW-DF2_zero_point_change_to_the_top_eV": 0.15, "rev-vdW-DF2_prefactor_over_the_top_at_300_°C_per_s": "1.7e+13", "log10_rate_constant_per_s": {"rev-vdW-DF2": [-22.2, -16.0, -11.7], "r²SCAN+rVV10": [-26.5, -19.6, -14.7], "optB88-vdW": [-18.9, -13.3, -9.4], "RPBE": [-19.7, -13.9, -9.9], "range": [7.6, 6.3, 5.3], "range_without_RPBE": [7.6, 6.3, 5.3]}}, "from_the_gas": {"about": "Of an ideal gas that is trapped at every collision, and then either leaves or takes this step, on 15 sites a nm². It assumes a free way to where the path begins, which may be a ready hole in the layer, so the real chance may be orders of magnitude lower.", "collisions_per_site_and_s_at_10_Pa": [10000.0, 9300.0, 8600.0], "log10_chance_per_collision_if_the_way_in_is_free": {"rev-vdW-DF2": [-2.6, -2.8, -2.9], "r²SCAN+rVV10": [-0.8, -1.3, -1.6], "optB88-vdW": [-1.6, -2.0, -2.2], "RPBE": [-16.4, -14.2, -12.6], "range": [15.6, 12.9, 11.0], "range_without_RPBE": [1.8, 1.5, 1.3]}}}, "in_rev-vdW-DF2": {"apart": {"Si2H6*": "it lies clear of the slab", "H*": "H to 2 Rh", "SiH3SiH2*": "Si to 3 Rh; H to 1 Rh (×3); Si to 2 Rh"}, "along_the_path": {"before": {"eV_against_the_top_on_the_structures_mesh": -0.15, "parting_Si5–H8_Å": 1.49, "bonded": "it lies clear of the slab"}, "top": {"eV_against_the_top_on_the_structures_mesh": 0.0, "parting_Si5–H8_Å": 1.63, "bonded": "Si to 1 Rh; H to 2 Rh"}, "after": {"eV_against_the_top_on_the_structures_mesh": -2.05, "parting_Si5–H8_Å": 3.33, "bonded": "Si to 3 Rh; H to 1 Rh (×2); H to 2 Rh"}}, "at_the_top": {"bonds_to_the_slab_Å": {"Si5–Rh(s)": [2.91], "H8–Rh(s)": [1.75, 1.98]}, "own_bonds_Å": {"Si1–H2": 1.49, "Si1–H3": 1.49, "Si1–H4": 1.5, "Si1–Si5": 2.34, "Si5–H6": 1.49, "Si5–H7": 1.49, "Si5–H8": 1.63}, "bader_charge_e": 0.25, "bader_charges_e": {"Si1": 2.17, "H2": -0.62, "H3": -0.62, "H4": -0.63, "Si5": 1.69, "H6": -0.63, "H7": -0.62, "H8": -0.48}, "work_function_eV": {"the_layer_alone": 5.8, "with_it": 5.54}, "wavenumbers_cm-1": "86i 63 88 115 151 170 356 437 443 508 551 629 692 835 914 919 948 1107 1503 2131 2171 2197 2209 2217", "to_the_nearest_spectators_Å": ["Si5–O(l) 2.87", "Si5–O(l) 2.91", "Si5–F(l) 3.09"], "structure_Å": "Si1 0.00 0.00 4.44; H2 0.55 1.38 4.52; H3 1.07 -1.03 4.44; H4 -0.91 -0.24 5.61; Si5 -1.47 -0.32 2.65; H6 -2.56 0.70 2.62; H7 -2.11 -1.66 2.74; H8 -0.65 -0.48 1.24; Rh(s) -0.75 0.81 0.07; Rh(s) -0.17 -1.90 -0.05; O(l) 0.13 1.85 1.66; O(l) 0.42 -2.38 1.84; F(l) -4.37 -1.12 1.92"}}, "notes": ["Some of the clean face's values are from a cell of another width.", "In RPBE the reactant lies above the free molecule at this structure, so barriers and rates from that state mean little there."], "doubts": ["Some of these results are doubtful; see the notes after them."], "notes_on_the_results": {"doubts": ["In rev-vdW-DF2 1 of 5 starts of Si2H6* didn't stay as they were. The lowest of those became SiH3SiH2* + H*, 2.07 eV below the given state, which may be short-lived.", "On PET-MAD 45 of 56 starts of Si2H6* broke up, so it may split where it reaches the slab, as most of those starts put it in a ready hole in the layer. Its state is only the lowest that stayed whole.", "In rev-vdW-DF2 3 of 4 starts of SiH3SiH2* didn't stay as they were. The lowest of those became SiH3SiH* + H*, 0.51 eV below the given state, which may be short-lived."]}, "run_times": ["a search for a fragment's layers with the learned potential PET-MAD (218 atoms): 7,872 s on 16 vCPUs (AMD EPYC).", "anneals by molecular dynamics, and relaxations with a learned potential, and not DFT (162 atoms): 142 s on one shared H100.", "relaxations with a learned potential, and not DFT (162 atoms): 3 s on one shared H100.", "rev-vdW-DF2 relaxation of a slab in our DFT code, 5 runs (162 atoms): 321 to 954 s each on 16 vCPUs (AMD EPYC, Intel Xeon).", "rev-vdW-DF2 single point on a slab in our DFT code, with a search for lower electronic states, 3 runs (162 to 170 atoms): 86 to 798 s each on 16 vCPUs (AMD EPYC).", "a search for a fragment's poses with the learned potential PET-MAD (128 atoms): 665 s on 16 vCPUs (Intel Xeon).", "a search for a fragment's poses among spectators with the learned potential PET-MAD (170 atoms): 2,187 s on 16 vCPUs (Intel Xeon).", "a search for a step's saddles with the learned potential PET-MAD (170 atoms): 4,346 s on 16 vCPUs (Intel Xeon).", "rev-vdW-DF2 search for a saddle and its ends in our DFT code, with the learned potential PET-MAD choosing the steps (170 atoms): 7,923 s on 16 vCPUs (Intel Xeon).", "r²SCAN+rVV10 single point on a slab in our DFT code, with a search for lower electronic states, 2 runs (162 to 170 atoms): 467 to 538 s each on 16 vCPUs (AMD EPYC).", "optB88-vdW single point on a slab in our DFT code, with a search for lower electronic states, 2 runs (162 to 170 atoms): 151 to 181 s each on 16 vCPUs (AMD EPYC, Intel Xeon).", "RPBE single point on a slab in our DFT code, with a search for lower electronic states, 2 runs (162 to 170 atoms): 92 to 319 s each on 16 vCPUs (AMD EPYC, Intel Xeon).", "rev-vdW-DF2 force constants of an adsorbate by finite differences in our DFT code, 2 runs (170 atoms): 1,165 to 2,935 s each on 16 vCPUs (AMD EPYC, Intel Xeon)."]}